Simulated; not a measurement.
{"formula": "Cs3Sb2Cl9", "space_group": "P321", "property": "relaxed structure and ground state", "method": {"name": "AM05", "program": "VASP 6.6.1", "in_general": "The crystal is relaxed with density functional theory in VASP, a plane-wave PAW code, using AM05, a GGA functional, with spin. DFT starts from a learned potential's guess (PET-MAD or PET-OMat) where that lies near the starting structure, and from the starting structure too where the guess goes far. A few collinear magnetic orders are tried wherever a moment survives, and the relaxation keeps the starting symmetry unless such an order lowers it. All this is at 0 K, for perfectly ordered crystals, without zero-point energy, spin–orbit coupling, a Hubbard U or long-range dispersion forces. VASP gives the energies, forces and stresses, and our own optimiser moves the atoms and the cell, with the stress corrected for the finite cutoff."}, "structure": {"cell": {"a": 7.892, "c": 9.384}, "sites": [["Cs", "1a", 0, 0, 0], ["Cs", "2d", "1/3", "2/3", 0.3334], ["Sb", "2d", "1/3", "2/3", 0.8239], ["Cl", "3e", 0.4606, 0, 0], ["Cl", "6g", 0.1567, 0.7909, 0.6733]], "relaxed_in": "AM05", "starting_structure": "a measured one from the Crystallography Open Database", "before_relaxation": {"space_group": "P321", "cell": {"a": 7.633, "c": 9.345}, "sites": [["Cs", "1a", 0, 0, 0], ["Cs", "2d", "1/3", "2/3", 0.3241], ["Sb", "2d", "1/3", "2/3", 0.8139], ["Cl", "3e", 0.4706, 0, 0], ["Cl", "6g", 0.1517, 0.7947, 0.6781]]}}, "values": {"volume_Å3_per_atom": 36.15, "density_g_per_cm3": 3.15, "band_gap_eV": 2.4, "least_direct_gap_eV": 2.55, "magnetic_order": "none"}, "measured": ["Measured at an unlisted temperature: a = 7.633 Å and c = 9.345 Å (Zeitschrift für Kristallographie 134, 142, 1971; COD 8104220). The relaxed volume is 7.3% larger. In the measured cell, the relaxed fractional coordinates put every atom within 0.10 Å of its measured place."], "notes_on_the_results": {"notes": ["Relaxed Cs₃Sb₂Cl₉: space group P321, 14 atoms in the primitive cell, 36.15 Å³ per atom, 3.15 g/cm³", "Neighbours: Cs1 has 12 Cl (3 at 3.64, 6 at 3.96 and 3 at 4.26 Å) [CsCl₁₂ cuboctahedron]. Cs2 has 12 Cl at 3.75 to 4.16 Å [CsCl₁₂ cuboctahedron]. Sb has 6 Cl (3 at 2.50 and 3 at 2.83 Å). Cl1 has 2 Sb at 2.83 Å (167° apart) and 4 Cs (1 at 3.64, 2 at 3.88 and 1 at 4.26 Å). Cl2 has 1 Sb at 2.50 Å and 4 Cs at 3.75 to 4.16 Å.", "DFT ends in this structure both from the starting structure and from a learned potential's guess.", "Elemental Cl couldn't be calculated in AM05, so there is no formation energy.", "Magnetism: no moments survive from a start with parallel spins.", "Band gap (AM05): 2.40 eV, indirect, from Γ to A. The least direct gap is 2.55 eV, at Γ."]}, "run_times": {"this_calculation": ["VASP, AM05 single point, 2 runs (14 atoms, 18 k-points, spin-polarised, light settings): 65 to 77 s each on 16 vCPUs (Intel Xeon).", "The learned potential PET-OMat, finite-difference Hessian to precondition DFT's relaxation, 3 runs (14 atoms): 10 to 11 s each on 4 vCPUs, summing to 32 s.", "VASP, AM05 relaxation, 3 runs (14 atoms): from 7.0 min (9 k-points, 5 steps) to 23 min (4×4×4 k-mesh, 5 steps) on 16 vCPUs, summing to 39 min.", "VASP, AM05 single point with band energies (14 atoms, 18 k-points, bands at 64 k-points): 6.2 min on 16 vCPUs (AMD EPYC).", "Together these used 13 vCPU-hours."]}}